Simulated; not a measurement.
{"formula": "C12H13NO3", "space_group": "P2_1", "property": "Bader charges", "method": {"name": "r²SCAN+rVV10, with Bader's analysis of the density", "program": "our DFT code", "known_error": "In our tests on over 100 crystals, our DFT code's and VASP's mean charges of an element differed by 0.01 e in the median, and by about 0.3 e at most, in perchlorates, where our DFT code's match a calculation with all the electrons."}, "notes": ["Sites are numbered by element in the order of the structure's list, and are given only where an element's atoms differ by 0.05 e or more.", "A Bader charge is not an oxidation state: in a salt it's usually smaller, and in an alloy it also counts how the atoms share the space.", "Our own script averages the atoms' charges, and gives any maximum of the density on a bond between two like atoms of a non-metal or metalloid to those atoms.", "The remaining notes are on the crystal's structure and ground state.", "In a crystal of molecules, the gap in r²SCAN+rVV10 was typically 35 to 45% narrower than by G₀W₀ in our tests."], "values": {"mean_charges_e": {"C": 0.34, "H": 0.06, "O": -1.19, "N": -1.27}, "charges_of_unlike_sites_e": {"C1": 1.57, "C2": 1.67, "C3": -0.04, "C4": 0.42, "C5": -0.04, "C6": -0.04, "C7": -0.03, "C8": 0.37, "C9": -0.04, "C10": -0.05, "C11": 0.31, "C12": -0.04, "H1": 0.08, "H2": 0.07, "H3": 0.05, "H4": 0.09, "H5": 0.03, "H6": 0.06, "H7": 0.06, "H8": 0.02, "H9": 0.07, "H10": 0.04, "H11": 0.07, "H12": 0.06, "H13": 0.08, "O1": -1.22, "O2": -1.13, "O3": -1.22}, "mean_basin_volumes_Å3": {"C": 9.1, "H": 6.2, "O": 16.4, "N": 11.1}}, "structure": {"cell": {"a": 7.295, "b": 6.388, "c": 11.036, "beta": 93.79}, "sites": [["C", "2a", 0.0613, 0, 0.4741], ["C", "2a", 0.0836, 0.5179, 0.6332], ["C", "2a", 0.1145, 0.0362, 0.0303], ["C", "2a", 0.1588, 0.1446, 0.2511], ["C", "2a", 0.1624, 0.0543, 0.9108], ["C", "2a", 0.1976, 0.1651, 0.1199], ["C", "2a", 0.2718, 0.7671, 0.2658], ["C", "2a", 0.2838, 0.9869, 0.319], ["C", "2a", 0.2906, 0.2029, 0.88], ["C", "2a", 0.3283, 0.3115, 0.0888], ["C", "2a", 0.3781, 0.9622, 0.544], ["C", "2a", 0.3738, 0.3318, 0.9691], ["H", "2a", 0.0122, 0.923, 0.0538], ["H", "2a", 0.0994, 0.9529, 0.8412], ["H", "2a", 0.1304, 0.7108, 0.259], ["H", "2a", 0.173, 0.2962, 0.2971], ["H", "2a", 0.3251, 0.7639, 0.176], ["H", "2a", 0.3228, 0.2215, 0.7862], ["H", "2a", 0.3747, 0.0974, 0.6042], ["H", "2a", 0.3512, 0.6598, 0.3252], ["H", "2a", 0.3526, 0.8216, 0.5965], ["H", "2a", 0.3945, 0.411, 0.1583], ["H", "2a", 0.4245, 0.0456, 0.3176], ["H", "2a", 0.4725, 0.4498, 0.9461], ["H", "2a", 0.5113, 0.952, 0.5054], ["O", "2a", -0.0112, 0.4929, 0.4218], ["O", "2a", 0.0318, 0.5798, 0.7411], ["O", "2a", 0.2423, 0.475, 0.62], ["N", "2a", 0.2365, 0.9886, 0.446]], "relaxed_in": "r²SCAN+rVV10", "starting_structure": "a measured one from the Crystallography Open Database"}, "ground_state": {"method": "r²SCAN+rVV10", "program": "our DFT code", "energy_above_hull_meV_per_atom": 186, "magnetic_order": "none"}, "notes_on_the_results": {"notes": ["The basins leave out 3% of the cell, where the density is under 0.001 electrons per bohr³.", "The remaining notes are on the crystal's structure and ground state.", "Its volume ends 7% smaller than in the measured structure from which it began. The calculation leaves out thermal and zero-point expansion."]}, "run_times": {"this_property": ["Our DFT code, r²SCAN+rVV10 single point with Bader charges (58 atoms, 80 k-points): 38 s on 16 vCPUs (AMD EPYC)."]}}